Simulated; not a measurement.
{"formula": "Sr2TaN3", "space_group": "C2/c", "property": "point defect", "of": {"defect": "interstitial Ta"}, "method": {"name": "HSE06 supercell at one k-point, with the atoms held where r²SCAN left them after a search in PBEsol, and corrected for its size", "program": "VASP 6.6.1, with our DFT code for the band gap and the permittivities, and pydefect 0.10.1 for the correction", "known_error": "This sort of defect wasn't checked systematically, but donors' levels deeper than 0.1 eV were 0.3 eV from measured ones on average, and anion vacancies' 0.5 eV."}, "notes": ["Charges from +5 to −1 were calculated, in a supercell of 72 atoms whose images lie 10.6 Å apart. There, at one mean-value k-point, away from Γ, VASP relaxed 19 defect structures with PBEsol, and then, with r²SCAN, the best at each charge that the defect held. A relaxation stops, often at its first step in the second functional, once it is predicted to gain under 4 meV more in the first or 8 meV in the second, and that gain is counted. One that runs out of steps may have up to 50 meV left. The size correction (after Kumagai and Oba) uses a static permittivity of 12.4 to 15.8 by axis.", "VASP then ran HSE06 on seven of the defect's structures and on the perfect cell, with the atoms held. Those are the states that were stable in r²SCAN or might become so, with any other spin that lay lowest in PBEsol but that neither of the two could hold, and the hybrid hasn't tested any other charge. The valence-band top is the perfect cell's highest level, moved by r²SCAN's step from its k-point to the true top, and the gap of 3.5 eV is HSE06's by our DFT code. These values leave out spin–orbit coupling, which hardly changes the ground state's gap.", "Each charge's spin was chosen at a k-point that splits degenerate levels, and in PBEsol unless another came close there, so a higher one may be the true one. Only its likeliest places were calculated, so a lower one may have been missed. Only the nearest neighbours are listed, so longer bonds may be left out.", "The remaining notes are on the crystal's structure and ground state.", "The gap in r²SCAN is typically 20 to 30% too narrow, by our tests."], "caution": "Some of these results are doubtful; see the notes after them.", "values": {"host_band_gap_eV": 3.51, "stable_charges": [5, 3, 1, 0, -1], "further_charges_may_be_stable": true, "transition_levels": [{"charges": "+5/+3", "above_valence_band_eV": 1.17, "below_conduction_band_eV": 2.34}, {"charges": "+3/+1", "above_valence_band_eV": 1.95, "below_conduction_band_eV": 1.56}, {"charges": "+1/0", "above_valence_band_eV": 2.43, "below_conduction_band_eV": 1.08}, {"charges": "0/-1", "above_valence_band_eV": 2.72, "below_conduction_band_eV": 0.79}]}, "structure": {"cell": {"a": 6.014, "b": 11.276, "c": 12.593, "beta": 92.23}, "sites": [["Sr", "8f", 0.2309, 0.116, 0.4234], ["Sr", "8f", 0.2445, 0.2013, 0.8594], ["Ta", "8f", 0.2347, 0.4982, 0.3364], ["N", "4e", 0, 0.5822, 0.25], ["N", "4e", 0, 0.9999, 0.25], ["N", "8f", 0.1714, 0.3373, 0.3745], ["N", "8f", 0.2117, 0.0934, 0.0411]], "relaxed_in": "r²SCAN", "starting_structure": "a measured one from the Crystallography Open Database"}, "ground_state": {"method": "r²SCAN", "program": "our DFT code", "energy_above_hull_meV_per_atom": 0, "magnetic_order": "none"}, "notes_on_the_results": {"notes": ["As the Fermi level rises through the gap, the defect's charge goes from +5 to +3, then +1, then 0, then −1. (+5/+3) lies 1.17 eV above the valence-band top and 2.34 eV below the conduction-band bottom. It takes more than one electron at once (negative U), and there the charge +4 lies 0.51 eV higher. (+3/+1) lies 1.95 eV above the valence-band top and 1.56 eV below the conduction-band bottom. It takes more than one electron at once, but there the charge +2 lies 0.03 eV higher, so near that a negative U isn't shown. (+1/0) lies 2.43 eV above the valence-band top and 1.08 eV below the conduction-band bottom. (0/−1) lies 2.72 eV above the valence-band top and 0.79 eV below the conduction-band bottom.", "Counting from the valence-band top, the study from r²SCAN's energies, in the same gap, has (+5/+3) at 1.20 eV; (+3/+2) at 1.91 eV; (+2/+1) at 1.95 eV; (+1/0) at 2.39 eV; (0/−1) at 2.68 eV.", "At a charge of +3, it has 3 N at 1.91 to 1.95 Å, and one Sr atom has moved 1.5 Å away from it. At a charge of +1, it has 3 N at 1.96 to 2.08 Å, and 2 Sr atoms have moved 0.9 to 1.0 Å away from it. At a charge of +5, it has 4 N at 1.92 to 1.97 Å, and one N atom has moved 1.0 Å towards it. At a charge of 0, with one unpaired electron and 53% of the atoms' spin on one Ta, it has 3 N at 2.01 to 2.20 Å, and 2 Sr atoms have moved 0.9 to 1.0 Å away from it. At a charge of −1, it has 3 N at 2.03 to 2.33 Å, and 2 Sr atoms have moved 0.9 Å away from it.", "Where Ta has a partly filled d or f shell, its levels are less sure, since its structures and spins come from semilocal functionals, and a hybrid too can misplace such a shell. At a charge of +5 the correction for the cell's size is 3.7 eV. It takes the charge as a point, and hasn't been tested here at so high a charge, so what rests on that state is less sure than usual.", "HSE06 often makes so wide a gap too narrow, by a few tenths of an eV or, in the widest, by over 2 eV, so levels may lie further from one edge or both than is given, and one just inside the true gap may be missed.", "The remaining notes are on the crystal's structure and ground state.", "An estimate puts this formula's other structure higher. It rests on a stored DFT result in our DFT code's r²SCAN+rVV10, shifted by a fit to the scale of our DFT code's r²SCAN. Only the shift depends on a structure that a learned potential relaxed."]}, "run_times": {"this_property": ["Our DFT code, r²SCAN single point (24 atoms, 24 k-points): 18 s on 4 vCPUs (AMD EPYC).", "Our DFT code, HSE06 single point with band energies (24 atoms, 24 k-points, bands at 6 k-points): 3.8 min on 16 vCPUs (AMD EPYC).", "Our DFT code, r²SCAN single point with band energies (24 atoms, 50 k-points, bands at 4 k-points): 10 s on 16 vCPUs (AMD EPYC).", "Our DFT code, r²SCAN DFPT Γ-point phonons, permittivity and Born charges with their ground state (24 atoms, 40 k-points, further k-points of its own for the field's response): 67 s on 16 vCPUs (AMD EPYC).", "pydefect, finite-size charge corrections, 30 runs: 2 to 3 s each on 4 vCPUs, summing to 68 s.", "Its runs, timed or not, include those on the perfect crystal, and the semilocal search for the defect's structures."]}}